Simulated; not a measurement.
{"formula": "CsCr(SO4)2", "space_group": "P-3", "property": "relaxed structure and formation energy", "method": {"name": "r²SCAN+U (U = 1 eV on Cr)", "program": "dft", "known_error": "On oxides and halides with a U in our tests, it missed measured formation enthalpies by 0.03 eV per atom and volumes by 1% on average. Its competing phases and elements may have used any of our builds. Put on one zero, their energies agreed within 0.13 meV per atom in nine of ten, but about one magnetic run in fifty ended in another state."}, "notes": ["The hull is built from a list of measured and predicted phases of these elements, in the same method. Most of those were relaxed by a learned potential and then loosely by DFT, which in a few left the potential's cell as it was.", "The energies of the metals with a U, and of O₂, F₂ and Cl₂, each have a shift that is fitted to measured formation enthalpies.", "A label such as O1 counts that element's sites, in the structure's order.", "The formation energy is relative to bcc Cs, Cr's fitted energy, orthorhombic S₈ and O₂'s fitted energy.", "In our tests on oxides, the gap in r²SCAN with a U missed measured ones by 0.5 eV on average, and was about as often too wide as too narrow.", "r²SCAN+U can choose the wrong magnetic order, or give one to a crystal that really has none."], "caution": "Some of these results are doubtful; see the notes after them.", "structure": {"cell": {"a": 4.839, "c": 8.882}, "sites": [["Cs", "1a", 0, 0, 0], ["Cr", "1b", 0, 0, 0.5], ["S", "2d", "1/3", "2/3", 0.313], ["O", "2d", "1/3", "2/3", 0.1494], ["O", "6g", 0.0667, 0.3579, 0.3684]], "relaxed_in": "r²SCAN+U (U = 1 eV on Cr)", "before_relaxation": {"source": "a calculated one from the Open Quantum Materials Database", "space_group": "P-3", "cell": {"a": 4.809, "c": 8.503}, "sites": [["Cs", "1a", 0, 0, 0], ["Cr", "1b", 0, 0, 0.5], ["S", "2d", "1/3", "2/3", 0.3021], ["O", "2d", "1/3", "2/3", 0.1309], ["O", "6g", 0.057, 0.3586, 0.3601]]}}, "values": {"formation_energy_eV_per_atom": -1.935, "energy_above_hull_meV_per_atom": 0, "band_gap_eV": 3.4, "gap_is_direct": false, "least_direct_gap_eV": 3.43, "density_g_per_cm3": 3.48, "volume_Å3_per_atom": 15.01, "magnetic_order": "ferromagnetic", "kind_of_order_is_decided_in_this_method": false, "net_moment_μB_per_formula_unit": 3.0, "dimensions_of_bonding": 3, "is_polar": false, "nearest_neighbours_Å": {"S–O": 1.45, "Cr–O": 1.98, "Cs–O": 3.09}, "neighbours": {"Cs": "12 O (6 at 3.09 and 6 at 3.64 Å)", "Cr": "6 O at 1.98 Å [CrO₆ octahedron]", "S": "4 O (1 at 1.45 and 3 at 1.49 Å)", "O1": "1 S at 1.45 Å and 3 Cs at 3.09 Å", "O2": "1 S at 1.49 Å, 1 Cr at 1.98 Å (S–O–Cr 139°) and 1 Cs at 3.64 Å"}, "shortest_distances_of_other_pairs_Å": {"Cs–S": 3.94}, "lowest_mixture_of_other_formulas": [{"formula": "Cr2(SO4)3", "space_group": "R-3", "share_of_atoms": 0.708, "formation_energy_eV_per_atom": -1.794}, {"formula": "Cs2SO4", "space_group": "Pnma", "share_of_atoms": 0.292, "formation_energy_eV_per_atom": -2.128, "structure_is_from": "the Materials Project"}], "energy_above_that_mixture_meV_per_atom": -44}, "measured": ["Measured: saturation moment per atom 0.25 μB (powder, 1.8 K, magnetisation against field)."], "notes_on_the_results": {"notes": ["DFT reaches this structure both by itself and after a learned potential has taken the relaxation's first steps. No distortion of lower symmetry was looked for, except any that an order of spins or orbitals brings, so the crystal may be unstable against one.", "Through its 6 O, Cr shares corners with 6 S. Through its 4 O, S shares corners with 3 Cr. That count leaves out Cs.", "Another structure of this formula, one built by analogy with a form of KCrS₂O₈, in space group C2/m, is level with the crystal, and has nearly the same volume.", "The magnetic order is undecided, since the lowest states are too close to rank with confidence.", "Occupations of the d shells' natural orbitals, out of 1 for each spin, with U = 1 eV on Cr: Cr, majority 0.97 × 3, 0.27 × 2 and minority 0.22 × 2, 0.09, 0.07 × 2.", "The band gap is indirect, from L to a point near k = (0.27, −0.13, 0.33). Both edges of the gap belong to the majority spin. The least direct gap within one spin lies at L. Here k is in the reciprocal axes of the conventional cell."]}, "run_times": {"relaxation_and_ground_state": ["The learned potential PET-OMat, first guess at the structure, which DFT may not use (12 atoms): 7 s on 4 vCPUs (AMD EPYC).", "r²SCAN+U single point, 7 runs: from 7 s (12 atoms, 75 k-points, spin-polarised) to 19 s (12 atoms, 144 k-points, spin-polarised, light settings) on 4 vCPUs, summing to 72 s.", "r²SCAN+U single point, 7 runs (spin-polarised): from 8 s (24 atoms, 36 k-points, light settings) to 97 s (48 atoms, 128 k-points) on 16 vCPUs (Intel Xeon), summing to 3.4 min.", "r²SCAN+U relaxation, 2 runs (12 atoms, spin-polarised, 6 steps): 12 s (48 k-points) and 18 s (75 k-points) on 16 vCPUs (Intel Xeon).", "r²SCAN+U single point with band energies, 2 runs (12 atoms, 8×8×8 k-mesh, spin-polarised): 28 s (bands at 96 k-points) and 32 s (bands at 53 k-points) on 16 vCPUs (Intel Xeon).", "Together these used 84 vCPU-minutes."]}}